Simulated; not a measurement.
{"formula": "KYCu2O4", "space_group": "P4/mmm", "property": "relaxed structure and formation energy", "method": {"name": "r²SCAN+U (U = 3 eV on Cu)", "program": "dft", "known_error": "On oxides, oxysalts and halides of mono- and divalent Cu in our tests, each left out of the fit of its elements' energies, it missed measured formation enthalpies by 0.02 eV per atom on average. Its competing phases and elements may have used any of our builds. Put on one zero, their energies agreed within 0.13 meV per atom in nine of ten, but about one magnetic run in fifty ended in another state."}, "notes": ["A learned potential took the relaxation's first steps, and DFT finished it. No distortion of lower symmetry was looked for, except any that an order of spins or orbitals brings, so the crystal may be unstable against one.", "The hull is built from a list of measured and predicted phases of these elements, in the same method. Most of those were relaxed by a learned potential and then loosely by DFT, which in a few left the potential's cell as it was.", "The energies of the metals with a U, and of O₂, F₂ and Cl₂, each have a shift that is fitted to measured formation enthalpies.", "The formation energy is relative to bcc K, hcp Y (ferromagnetic in r²SCAN, unlike the real metal; the moments lower that metal by about 40 meV per Y atom), Cu's fitted energy and O₂'s fitted energy.", "Our list of phases has no other structure of this formula, so none was compared.", "The relaxed crystal is itself among the listed phases, one from the Materials Project.", "Its gap is called direct or indirect in the zone of the magnetic cell, which is twice as large as the crystal's primitive cell and folds its bands.", "In our tests on ten oxides and oxychlorides of divalent Cu, the gap in r²SCAN with a U missed measured ones by 0.4 eV on average, and was from 1.0 too narrow to 0.4 too wide.", "r²SCAN+U can choose the wrong magnetic order, or give one to a crystal that really has none."], "caution": "Some of these results are doubtful; see the notes after them.", "values": {"formation_energy_eV_per_atom": -1.94, "energy_above_hull_meV_per_atom": 12, "band_gap_eV": 0.9, "gap_is_direct": false, "least_direct_gap_eV": 1.47, "density_g_per_cm3": 5.08, "volume_Å3_per_atom": 13.04, "magnetic_order": "antiferromagnetic", "kind_of_order_is_decided_in_this_method": true, "net_moment_μB_per_formula_unit": 0.0, "dimensions_of_bonding": 3, "is_polar": false, "nearest_neighbours_Å": {"Cu–O": 1.93, "Y–O": 2.39, "K–O": 2.84}, "neighbours": {"K": "8 O at 2.84 Å", "Y": "8 O at 2.39 Å [YO₈ cube]", "Cu": "4 O at 1.93 Å [CuO₄ square]", "O": "2 Cu at 1.93 Å (171° apart), 2 Y at 2.39 Å and 2 K at 2.84 Å"}, "shortest_distances_of_other_pairs_Å": {"Cu–Cu": 3.12, "Y–Cu": 3.14, "K–Cu": 3.35, "K–Y": 3.51, "K–K": 3.86, "Y–Y": 3.86}, "lowest_mixture_of_other_formulas": [{"formula": "CuO", "space_group": "C2/c", "share_of_atoms": 0.5, "formation_energy_eV_per_atom": -0.813, "structure_is_from": "the Materials Project"}, {"formula": "KYO2", "space_group": "R-3m", "share_of_atoms": 0.5, "formation_energy_eV_per_atom": -3.089, "structure_is_from": "the Materials Project"}], "energy_above_that_mixture_meV_per_atom": 12}, "structure": {"cell": {"a": 3.857, "c": 7.016}, "sites": [["K", "1a", 0, 0, 0], ["Y", "1b", 0, 0, 0.5], ["Cu", "2h", 0.5, 0.5, 0.2775], ["O", "4i", 0, 0.5, 0.2979]], "relaxed_in": "r²SCAN+U (U = 3 eV on Cu)", "before_relaxation": {"source": "a calculated one from the Materials Project", "space_group": "P4/mmm", "cell": {"a": 3.881, "c": 7.181}, "sites": [["K", "1a", 0, 0, 0], ["Y", "1b", 0, 0, 0.5], ["Cu", "2h", 0.5, 0.5, 0.277], ["O", "4i", 0, 0.5, 0.2999]]}}, "notes_on_the_results": {"notes": ["Through its 8 O, Y shares edges with 4 Y and 8 Cu. Through its 4 O, Cu shares edges with 4 Y, and corners with 4 Cu (Cu–O–Cu 171°). That count leaves out K.", "Occupations of the d shells' natural orbitals, out of 1 for each spin, with U = 3 eV on Cu: Cu, majority 1.00 × 3, 0.97 × 2 and minority 1.00 × 3, 0.96, 0.46.", "The electrons with a U may settle in several states, and this is the lowest that a search found in this cell."]}, "run_times": {"relaxation_and_ground_state": ["r²SCAN+U single point, 27 runs: from 7 s (8 atoms, 100 k-points, spin-polarised) to 2.5 min (16 atoms, 128 k-points, spin-polarised, light settings) on 4 vCPUs (Intel Xeon), summing to 14 min.", "r²SCAN+U search for the lowest filling of the orbitals, 3 runs (spin-polarised, light settings): from 5 s to 28 s (both of those: 8 atoms, 32 k-points) on 4 vCPUs (Intel Xeon), summing to 42 s.", "r²SCAN+U relaxation, 4 runs (8 atoms, spin-polarised): from 9 s (384 k-points, 6 steps) to 13 s (810 k-points, 4 steps) on 16 vCPUs (AMD EPYC), summing to 44 s.", "r²SCAN+U single point with band energies, 2 runs (16 atoms, 192 k-points, spin-polarised): 11 s (bands at 16 k-points) and 18 s (bands at 78 k-points) on 16 vCPUs (AMD EPYC).", "Together these used 77 vCPU-minutes."]}}